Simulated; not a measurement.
{"material": "amorphous Si oxynitride with 76% N", "nominal_atomic_percent": {"N": 44.97, "O": 14.2, "Si": 40.83}, "how_its_cells_were_made": "The learned potential PET-MAD-S 1.6 cooled 6 melts of about 98 atoms (starting temperature 4000 to 4300 K) at 87 to 94 K/ps, with its pressure corrected to DFT's, to 45% of their starting temperature, and then to 300 K in a few ps. VASP, in r²SCAN+rVV10 without spin, then relaxed each glass's atoms and volume at 0 K. Springs kept the hot anions from pairing. So fast a quench leaves more disorder than a real glass has, and the composition may really crystallise or unmix.", "cells": 6, "density": {"method": "The volume that VASP's r²SCAN+rVV10 gave after the learned potential's quench.", "known_error": "It was 4% from the measured density (root mean square) in 45 oxide glasses and dense films.", "g_per_cm3": 2.95}, "thermal_conductivity": {"method": "Calculated by the harmonic theory of Allen and Feldman, in r²SCAN+rVV10 without spin, by our plane-wave PAW DFT code. That relaxed each cell's atoms again at its volume, to 0.003 eV/Å, and found its force constants by perturbation theory, at 500 eV and Γ. They were interpolated to 4×4×4 wavevectors, with the long-ranged forces of the Born charges. A mode's diffusivity sums its couplings to the others by the heat flux, and we gave that sum's delta function a Gaussian's standard deviation of 1.8 to 1.9 meV, which is four spacings of the lower half of the modes. The modes have Bose–Einstein statistics, and the structure is frozen at every temperature. Anharmonicity, the long free paths of sound waves, any electrons' heat and a film's interfaces are left out.", "known_error": "It usually reads low, and it failed its check on films. For about 55 bulk oxide glasses at room temperature, it gave a median 0.8 of the measured value, and 0.65 to 1.1 for eight in ten. About a quarter of those were measured as diffusivities, which we multiplied by our own heat capacities. For 19 oxide and nitride films the median was 0.8 too, but that range was 0.5 to 1.6, and it predicted the changes between one laboratory's films no better than assuming none. In–Zn and In–Ga–Zn oxides read 0.45 to 0.75, and no oxide of Hf or Zr could be checked. Other temperatures are nearly unchecked, and the cold values can be much lower still, as Si₃N₄'s was at 100 K.", "numerical_tests": "In tests on three to fourteen oxide cells each, other k-points, a higher cutoff or HSE06 moved the value at 300 K by under 2%. Twice the atoms moved Al₂O₃'s by 2%, and SiO₂'s by −1 ± 8%. VASP's force constants, with our own sum, agreed within 3% in two cells.", "cautions": ["Some of these results are doubtful; see the notes after them."], "at_300_k_w_per_m_k": 1.34, "its_standard_error_over_the_cells": 0.02, "by_cell_at_300_k_w_per_m_k": {"1": 1.37, "2": 1.4, "3": 1.3, "4": 1.26, "5": 1.36, "6": 1.37}, "thermal_diffusivity_at_300_k_mm2_per_s": 0.657, "by_temperature_w_per_m_k": {"100 K": 0.484, "150 K": 0.787, "200 K": 1.02, "250 K": 1.21, "300 K": 1.34, "400 K": 1.53, "500 K": 1.64, "600 K": 1.72}, "notes_on_the_results": {"cautions": ["In every cell, halving or doubling the Gaussian changes the value at 100 K by 14 to 19%."]}}, "minimum_thermal_conductivity": {"method": "Cahill and Pohl's formula, for comparison, with the speeds of sound from Voigt's averages of VASP's r²SCAN+rVV10 elastic constants. For those a learned potential proposed how the ions follow a strain.", "known_error": "For about 75 oxides and nitrides, the value at 300 K was a median 1.0 times the measured one, and 0.7 to 1.6 for eight in ten. Such cells' Young's moduli average about a fifth under the measured ones, so the speeds are probably a tenth low.", "longitudinal_and_transverse_speeds_km_per_s": [9.48, 5.47], "at_300_k_w_per_m_k": 1.5, "at_high_temperature_w_per_m_k": 2.3}, "thermodynamics": {"method": "Our harmonic sums over the same r²SCAN+rVV10 modes of our DFT code, at constant volume.", "known_error": "They weren't checked against measurements. They leave out anharmonicity, expansion, the glass transition and the configurational entropy.", "heat_capacity_j_per_g_k": {"100 K": 0.17, "150 K": 0.321, "200 K": 0.461, "250 K": 0.586, "300 K": 0.691, "400 K": 0.851, "500 K": 0.957, "600 K": 1.03}, "vibrational_entropy_at_300_k_j_per_k_and_mole_of_atoms": 10.4, "zero_point_energy_mev_per_atom": 111.0}, "vibrations": {"method": "Our sums over the same harmonic r²SCAN+rVV10 modes and Allen–Feldman diffusivities of our DFT code, with the cells pooled. A participation ratio is 1 where all atoms share a mode's energy equally.", "known_error": "They weren't checked against measurements. In four cells of various glasses, VASP's wavenumbers agreed within about 5 cm⁻¹ (root mean square). So small a cell describes the lowest band poorly, and overstates a localised mode's participation ratio.", "columns": ["per cent of the modes", "their mean diffusivity in mm²/s", "per cent of the conductivity at 300 K", "their mean participation ratio at Γ", "per cent of the infrared intensity at Γ, by the Born charges of every cell"], "by_wavenumber_per_cm": {"0 to 100": [0.9, 2.838, 7.1, 0.14, 0.0], "100 to 200": [7.6, 0.981, 19.5, 0.44, 0.4], "200 to 300": [11.6, 0.797, 22.4, 0.49, 1.1], "300 to 400": [13.4, 0.701, 20.4, 0.5, 2.8], "400 to 500": [12.1, 0.576, 13.2, 0.48, 6.7], "500 to 600": [8.3, 0.502, 6.6, 0.44, 5.7], "600 to 700": [8.6, 0.401, 4.5, 0.39, 7.0], "700 to 800": [8.6, 0.262, 2.3, 0.31, 13.0], "800 to 900": [9.1, 0.235, 1.7, 0.25, 25.0], "900 to 1000": [7.6, 0.241, 1.1, 0.22, 19.6], "1000 to 1100": [6.4, 0.266, 0.8, 0.2, 11.6], "1100 to 1200": [4.4, 0.222, 0.3, 0.11, 4.8], "1200 to 1300": [1.3, 0.101, 0.0, 0.05, 1.5], "1300 to 1400": [0.2, 0.11, 0.0, 0.02, 0.7]}}, "dielectric_response": {"method": "Perturbation theory in r²SCAN+rVV10 by our DFT code, on a shifted 2×2×2 mesh, with the ions' part from the harmonic modes at Γ. One soft mode can dominate that part in a cell, so these are medians over every cell.", "known_error": "These weren't themselves checked against measurements. In 356 oxide cells both constants were a median 2% above those of a method in VASP, whose static constant erred by about 25% against measured oxides. That one was 1.6 to 1.8 times too high for five of nine films with much La or Zr, and only 0.4 to 0.6 of the four highest measured constants, those of Nb₂O₅, SrTa₂O₆, LaLuO₃ and a bismuth borate.", "electronic_dielectric_constant": 3.68, "static_dielectric_constant": 7.51, "mean_born_charges_e": {"N": -2.35, "O": -1.98, "Si": 3.28}}, "run_times": ["r²SCAN+rVV10 relaxation, perturbation theory with a field and Allen–Feldman sums in our DFT code, 6 runs (98 atoms): 307 to 373 s each on 16 vCPUs (AMD EPYC)."]}